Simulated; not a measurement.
{"formula": "Y4Fe3B6", "space_group": "C2/m", "property": "electric field gradients and quadrupole couplings", "method": {"name": "r²SCAN", "program": "dft", "known_error": "In our tests on 74 crystals, none a known magnet or with a U, 83 quadrupole couplings lay typically 10% from the measured ones, but small ones can be far off, and in four salts with nearly degenerate d orbitals Fe's Mössbauer splittings were mostly 1.6 to 3 times too large."}, "notes": ["The gradients are for atoms at rest. Vzz is the tensor's principal value of largest size. A coupling is the size of eQVzz/h, for the isotope's tabulated quadrupole moment Q (Stone, IAEA, INDC(NDS)-0833, 2021). A site's number counts its element's sites in the structure's order.", "The gradients are those of the magnetic state, whose order, uneven filling of the orbitals or slight distortion can give a site a gradient or an asymmetry that the structure's symmetry forbids. Where it makes a site's atoms differ, the largest is given. An NQR line leaves out the hyperfine field of that order, which would split it.", "The remaining notes are on the crystal's structure and ground state.", "r²SCAN puts the magnetic metals Cr, Fe and Co too low in energy beside many of their compounds, so one that has been made can seem unstable, most of all where that element is among its competing phases.", "r²SCAN can give a metal moments that are too large, or that the real one lacks, and can choose the wrong order."], "caution": "Some of these results are doubtful; see the notes after them.", "values": {"sites": {"Y1": {"Vzz_1e21_V_per_m2": -4.03, "asymmetry": 0.17}, "Y2": {"Vzz_1e21_V_per_m2": 4.12, "asymmetry": 0.71}, "Fe1": {"Vzz_1e21_V_per_m2": -11.1, "asymmetry": 0.15}, "Fe2": {"Vzz_1e21_V_per_m2": 1.84, "asymmetry": 0.06}, "B1": {"Vzz_1e21_V_per_m2": 0.44, "asymmetry": 0.02, "Vzz_axis": "at 87° to its shortest bond (to B)", "isotope": "11B", "quadrupole_coupling_size_MHz": 0.436, "highest_NQR_line_MHz": 0.218}, "B2": {"Vzz_1e21_V_per_m2": 0.47, "asymmetry": 0.21, "Vzz_axis": "at 82° to its shortest bond (to B)", "isotope": "11B", "quadrupole_coupling_size_MHz": 0.465, "highest_NQR_line_MHz": 0.234}}}, "structure": {"cell": {"a": 9.312, "b": 5.346, "c": 7.526, "beta": 105.2}, "sites": [["Y", "4i", 0.2244, 0, 0.769], ["Y", "4i", 0.4444, 0, 0.2318], ["Fe", "2a", 0, 0, 0], ["Fe", "4i", 0.1279, 0, 0.3315], ["B", "4h", 0, 0.1679, 0.5], ["B", "8j", 0.1669, 0.334, 0.5013]], "relaxed_in": "r²SCAN", "starting_structure": "a calculated one from the Materials Project"}, "ground_state": {"method": "r²SCAN", "program": "dft", "energy_above_hull_meV_per_atom": 75, "magnetic_order": "antiferromagnetic"}, "notes_on_the_results": {"notes": ["By Löwdin's projections, B1's p orbital along the axis of Vzz holds 0.91 electrons, and the two across it 0.87 each on average; B2's p orbital along the axis of Vzz holds 0.91 electrons, and the two across it 0.87 each on average. These counts move charge from anions to cations, so they compare only between sites with like neighbours, and to about 0.03 electron. In our tests an imbalance of under 0.2 electron followed the gradient poorly.", "At Y1, Y2, Fe1 and Fe2, a coarser mesh of k-points may change the gradient by up to a quarter, or by 0.04 × 10²¹ V/m² where it is small.", "The remaining notes are on the crystal's structure and ground state.", "The crystal's relaxation began in space group R-3m with 13 atoms in the primitive cell, and didn't keep that symmetry.", "Against the structure on which the magnetic orders were first compared, the lowest one's relaxation strains the crystal by up to 8.2% and shifts atoms by up to 0.31 Å."]}, "run_times": {"this_property": ["r²SCAN single point with electric field gradients, 2 runs (26 atoms, spin-polarised): 41 s (160 k-points) and 54 s (288 k-points) on 16 vCPUs (AMD EPYC).", "r²SCAN single point (26 atoms, 392 k-points, spin-polarised): 75 s on 16 vCPUs (AMD EPYC).", "Together these used 45 vCPU-minutes."]}}